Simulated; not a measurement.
{"material": "amorphous HfO₂", "defect": "Ag in place of Hf", "method": "These results are calculated by density functional theory, in the hybrid HSE06 unless a key names another functional. The film is modelled by 6 periodic cells, with no surface, which were chosen from 12 for a low energy and a wide gap. First the learned potential PET-MAD-S 1.6 quenched them from the melt at about 70 K/ps, with springs to keep hot anions from pairing. r²SCAN then aged each by keeping whichever of over 100 local disturbances lowered it, and r²SCAN+rVV10 relaxed it to zero stress. Plain r²SCAN then relaxed its atoms once more. Each site is a random Hf atom of a cell. The film only relaxes about the defect, and isn't melted or annealed with it, so an impurity that was there during growth may be bonded otherwise. Our plane-wave PAW DFT code relaxed each charge at fixed volume and spin, first in r²SCAN (500 eV) from distorted starts and from the neighbouring charges' structures, and then in HSE06 (450 eV) from the best of those, at Γ. Spin–orbit coupling and zero-point motion are left out. Charged cells have Kumagai and Oba's correction, and vertical levels that of Gake et al., both in our own code, with the film's dielectric constants from perturbation theory in r²SCAN, at Γ in one to three of its cells.", "known_error": "In our tests, mostly on vacancies, H and main-group guests in oxides and nitrides, a site's thermodynamic level in HSE06 moved by 0.05 eV in VASP at the same structures (root mean square), by 0.2 in a cell four times as large, and by 0.2 with 60% more starts, which moved a mean of six sites by 0.1. Most hardly moved, and a few by 1 eV or more. Those starts moved HSE06's vertical levels by 0.4 eV, and formation energies in both HSE06 and r²SCAN by 0.2, apart from two sites in Si₃N₄. Where we compared them, HSE06's gaps of such cells lay from about 1.5 eV under measured ones (SiO₂ and AlN) to about 1 over (Nb₂O₅), so whether a level near an edge is in a real film's gap isn't settled.", "check_against_measurements": "In HSE06, eleven vertical levels in amorphous oxides were 0.9 eV from measured absorption, photoemission and detrapping energies (root mean square), which misses our bar of 0.6, though an absorption also has the attraction that these leave out. The error in a change was 1.2 eV, against 2.1 for predicting none. HSE06's thermodynamic levels in two silicate glasses failed against redox potentials in melts: under 80% of pairs were in order, and changes were worse than predicting none. A melt compensates each charge and these cells don't, and the errors follow the defect's charge, by about 1 eV for each unit.", "definitions": "A level is the Fermi level at which two relaxed charges are equal in energy, whatever barrier lies between them. A vertical level keeps the atoms of its first charge, and has no attraction between electron and hole. Each method's edges are its own highest filled and lowest empty levels of the same cell with nothing added. They can be tail states, and they and the film's own traps can lie on the miscoordinated atoms that a fast quench leaves. U is the level at which a charge gains an electron less that at which it loses one. It is given only at sites where every carrier is on or beside the defect, and the spin on the Ag changes in both steps with no bond between anions made or broken, so its mean needn't be the difference of the mean levels. A carrier counts as spread if under about half of it lies in a sphere of 15 atoms' volume. So small a cell can't hold a shallow, hydrogen-like state. A state with no unpaired electron is spin-restricted. Each method has its own state of each charge, which is the lowest that it found, except that one with a spread carrier has to be 0.7 eV lower to count, and one with a carrier trapped elsewhere 0.5 eV. Charges that weren't tried can be lower, as the film itself can trap further carriers. A bond is any contact within 0.45 Å of the covalent radii's sum that no third atom bridges at over 80°. Formation energies have the Fermi level at the method's own valence edge, and exchange atoms with fcc Ag and hcp Hf. They leave out what the glass itself gained, where undoing the defect shows a gain. If the Ag held all the change, its formal valence would be the charge plus 4. An atom's spin or share is that in its Voronoi cell.", "charges_tried": ["0", "−1", "−2", "−3"], "site": "4 of 6", "place_angstrom": [7.72, 10.66, 6.11], "bonds_of_the_Hf_that_was_there_in_r2scan": "O at 2.03, O at 2.04, O at 2.07, O at 2.09, O at 2.10, O at 2.17 Å", "the_host_cells_atoms_by_number_of_bonds_in_r2scan": {"Hf": {"5": 1, "6": 12, "7": 23}, "O": {"2": 1, "3": 48, "4": 23}}, "structure_before_relaxing_made_from_the_r2scan_host": {"lattice_angstrom": [[10.731, 0.354, -0.204], [0.352, 11.184, -0.263], [-0.196, -0.263, 11.079]], "positions_angstrom": {"Hf1": [8.15, 4.39, 10.36], "Hf2": [6.52, 8.17, 0.96], "Hf3": [5.05, 9.75, 4.28], "Hf4": [5.68, 4.62, 1.51], "Hf5": [9.13, 2.59, 6.93], "Hf6": [9.93, 0.0, 9.22], "Hf7": [9.82, 0.9, 3.98], "Hf8": [9.76, 9.43, 1.29], "Hf9": [4.0, 7.22, 2.78], "Hf10": [4.37, 0.43, 7.4], "Hf11": [1.1, 4.89, 3.71], "Hf12": [6.21, 9.71, 9.57], "Hf13": [2.88, 9.16, 7.96], "Hf14": [6.88, 1.65, 9.15], "Hf15": [8.8, 4.62, 2.67], "Hf16": [0.75, 5.02, 8.54], "Hf17": [2.84, 2.95, 1.49], "Hf18": [4.22, 3.53, 9.6], "Hf19": [8.93, 1.56, 1.19], "Hf20": [5.09, 0.73, 1.25], "Hf21": [0.79, 6.07, 0.69], "Hf22": [3.02, 6.62, 5.92], "Hf23": [1.5, 8.84, 3.81], "Hf24": [3.48, 6.77, 10.52], "Hf25": [1.32, 0.41, 6.57], "Hf26": [8.81, 7.66, 9.38], "Hf27": [3.44, 3.35, 5.3], "Hf28": [8.58, 8.11, 4.08], "Hf29": [6.67, 1.88, 3.67], "Hf30": [6.2, 4.93, 4.94], "Hf31": [9.03, 5.56, 6.01], "Hf32": [1.25, 0.03, 1.23], "Hf33": [10.7, 8.42, 6.75], "Hf34": [1.67, 1.64, 9.66], "Hf35": [5.88, 6.75, 8.15], "O36": [5.63, 9.95, 0.49], "O37": [5.1, 6.67, 1.01], "O38": [7.47, 6.11, 9.5], "O39": [10.81, 1.42, 2.28], "O40": [2.19, 3.48, 8.79], "O41": [7.95, 0.95, 5.09], "O42": [9.07, 11.05, 2.36], "O43": [10.54, 1.93, 5.62], "O44": [8.76, 2.49, 3.21], "O45": [7.03, 6.04, 6.59], "O46": [2.13, 6.72, 3.82], "O47": [0.91, 9.97, 7.49], "O48": [4.83, 2.74, 2.04], "O49": [7.5, 5.55, 1.09], "O50": [7.88, 6.13, 4.14], "O51": [3.53, 10.28, 5.97], "O52": [2.49, 0.38, 8.3], "O53": [5.38, 7.78, 9.98], "O54": [5.5, 0.1, 5.78], "O55": [1.67, 4.58, 1.75], "O56": [1.22, 2.21, 0.44], "O57": [6.34, -0.13, 8.14], "O58": [2.55, 7.16, 1.2], "O59": [5.06, 2.26, 8.2], "O60": [8.18, 8.28, 2.1], "O61": [4.12, 7.58, 7.42], "O62": [6.98, 1.55, 1.65], "O63": [10.22, 4.3, 7.11], "O64": [2.44, 3.2, 3.6], "O65": [2.91, 1.73, 6.24], "O66": [9.73, 9.28, 8.5], "O67": [1.78, 5.71, 10.11], "O68": [10.23, 11.03, 0.0], "O69": [3.05, 0.75, 1.72], "O70": [9.72, 6.76, 7.74], "O71": [7.91, 3.78, 5.74], "O72": [10.1, 5.19, 10.02], "O73": [3.5, 1.85, 10.62], "O74": [8.49, 0.78, 7.7], "O75": [9.36, 9.54, 5.64], "O76": [4.84, 5.41, 3.28], "O77": [4.58, 10.01, 8.48], "O78": [1.73, 8.3, 5.84], "O79": [1.09, 10.66, 4.57], "O80": [3.34, 9.27, 3.18], "O81": [6.86, 3.97, 3.11], "O82": [3.91, 4.5, 0.41], "O83": [5.89, 0.49, 10.49], "O84": [5.64, 8.46, 2.71], "O85": [1.08, 9.51, 1.84], "O86": [5.39, 2.95, 4.89], "O87": [10.1, 4.61, 4.29], "O88": [6.19, 3.38, 10.49], "O89": [7.15, 8.39, 8.21], "O90": [10.33, 7.99, -0.09], "O91": [2.65, 8.36, 9.71], "O92": [4.42, 7.64, 4.81], "O93": [6.98, 9.12, 4.89], "O94": [10.78, 1.75, 8.21], "O95": [1.06, -0.29, 10.27], "O96": [4.49, 5.06, 6.08], "O97": [8.91, 12.51, 9.95], "O98": [8.02, 9.16, -0.31], "O99": [4.52, 5.47, 9.13], "O100": [-0.42, 8.39, 3.39], "O101": [1.52, 6.6, 7.56], "O102": [5.43, 0.21, 3.24], "O103": [2.0, 4.79, 5.6], "O104": [8.94, 3.34, 11.97], "O105": [10.29, 6.02, 2.15], "O106": [8.04, 3.32, 8.59], "O107": [10.03, 7.14, 5.25], "Ag108": [7.72, 10.66, 6.11]}}, "gap_in_hse06_ev": 5.55, "gap_in_r2scan_ev": 4.42, "levels": [{"charges": "0/−1", "above_valence_edge_in_hse06_ev": 1.02, "below_conduction_edge_in_hse06_ev": 4.53, "above_valence_edge_in_r2scan_ev": 0.36, "notes_on_hse06": ["Here the spin changes on the atoms beside the Ag, and hardly on the Ag itself."]}, {"charges": "−1/−2", "above_valence_edge_in_hse06_ev": 1.71, "below_conduction_edge_in_hse06_ev": 3.84, "above_valence_edge_in_r2scan_ev": 1.2}, {"charges": "−2/−3", "above_valence_edge_in_hse06_ev": 2.54, "below_conduction_edge_in_hse06_ev": 3.01, "above_valence_edge_in_r2scan_ev": 1.9}], "vertical_levels": [{"from_charge": "0", "to_charge": "−1", "above_valence_edge_in_hse06_ev": 2.37, "below_conduction_edge_in_hse06_ev": 3.18}, {"from_charge": "−1", "to_charge": "0", "above_valence_edge_in_hse06_ev": -0.11, "below_conduction_edge_in_hse06_ev": 5.66, "notes_on_hse06": ["Here it lies within the valence band."]}, {"from_charge": "−1", "to_charge": "−2", "above_valence_edge_in_hse06_ev": 2.96, "below_conduction_edge_in_hse06_ev": 2.59}, {"from_charge": "−2", "to_charge": "−1", "above_valence_edge_in_hse06_ev": 0.69, "below_conduction_edge_in_hse06_ev": 4.86}, {"from_charge": "−2", "to_charge": "−3", "above_valence_edge_in_hse06_ev": 3.85, "below_conduction_edge_in_hse06_ev": 1.71}, {"from_charge": "−3", "to_charge": "−2", "above_valence_edge_in_hse06_ev": 1.2, "below_conduction_edge_in_hse06_ev": 4.35}], "u_by_charge_in_hse06_ev": {"−2": 0.82}, "states_in_hse06": [{"charge": "0", "unpaired_electrons": 1, "carriers": "on or beside the defect", "lowest_of_the_charges_tried_at_fermi_levels": "below 1.02 eV", "formation_energy_in_r2scan_ev": 12.54, "bonds_of_the_added_Ag": "O at 1.95, O at 2.01, O at 2.01, O at 2.04 Å", "atoms_with_most_spin": [{"atom": "O54", "spin": 0.78, "from_the_added_atom_angstrom": 2.6, "bonds": "Hf at 2.14, Hf at 2.27, Hf at 2.59 Å"}, {"atom": "O102", "spin": 0.12, "from_the_added_atom_angstrom": 4.1, "bonds": "Hf at 2.05, Hf at 2.13, Hf at 2.26 Å"}], "other_minima": [{"uncorrected_energy_over_this_in_hse06_ev": 0.65, "unpaired_electrons": 3}, {"uncorrected_energy_over_this_in_hse06_ev": 0.73, "unpaired_electrons": 1}, {"uncorrected_energy_over_this_in_hse06_ev": 0.87, "unpaired_electrons": 3}], "unpaired_electrons_tried_in_either_method": [1, 3], "starts": {"HSE06": 6, "r²SCAN": 21}, "largest_force_ev_per_angstrom": 0.013, "relaxed_positions_of_atoms_that_moved_over_0.15_angstrom": {"Hf3": [5.23, 9.86, 4.27], "Hf5": [8.96, 2.57, 6.77], "Hf25": [1.17, 0.5, 6.68], "Hf29": [6.76, 2.0, 3.83], "Hf30": [5.96, 5.15, 4.86], "O41": [8.15, 1.27, 5.18], "O43": [10.59, 2.08, 5.62], "O51": [4.02, 10.06, 5.97], "O54": [5.61, 0.53, 5.62], "O62": [7.0, 1.49, 1.79], "O65": [2.89, 1.56, 6.13], "O75": [9.5, 9.64, 5.51], "O76": [4.65, 5.23, 3.11], "O80": [3.45, 9.11, 3.44], "O84": [5.73, 8.4, 2.84], "O85": [1.18, 9.59, 1.96], "O86": [5.3, 3.06, 4.77], "O92": [4.68, 6.98, 4.81], "O93": [7.03, 9.19, 5.09], "O96": [4.37, 4.86, 6.21], "Ag108": [7.96, 10.42, 6.43]}}, {"charge": "−1", "unpaired_electrons": 0, "carriers": "on or beside the defect", "lowest_of_the_charges_tried_at_fermi_levels": "above 1.02 eV and below 1.71 eV", "formation_energy_in_r2scan_ev": 12.9, "correction_included_in_hse06_ev": 0.2, "bonds_of_the_added_Ag": "O at 1.96, O at 2.01, O at 2.01, O at 2.04 Å", "other_minima": [{"uncorrected_energy_over_this_in_hse06_ev": 0.41, "unpaired_electrons": 2}], "unpaired_electrons_tried_in_either_method": [0, 2], "starts": {"HSE06": 3, "r²SCAN": 14}, "largest_force_ev_per_angstrom": 0.018, "relaxed_positions_of_atoms_that_moved_over_0.15_angstrom": {"Hf3": [5.21, 9.99, 4.29], "Hf5": [8.95, 2.58, 6.77], "Hf25": [1.19, 0.49, 6.67], "Hf29": [6.68, 1.93, 3.82], "Hf30": [5.96, 5.15, 4.86], "O41": [8.1, 1.28, 5.18], "O51": [3.87, 10.07, 5.98], "O54": [5.44, 0.49, 5.6], "O75": [9.5, 9.65, 5.49], "O76": [4.65, 5.25, 3.11], "O80": [3.43, 9.15, 3.44], "O85": [1.16, 9.59, 1.95], "O86": [5.3, 3.08, 4.77], "O92": [4.68, 6.98, 4.81], "O93": [7.01, 9.21, 5.08], "O96": [4.37, 4.87, 6.22], "O101": [1.43, 6.48, 7.5], "Ag108": [7.96, 10.43, 6.42]}}, {"charge": "−2", "unpaired_electrons": 1, "carriers": "on or beside the defect", "lowest_of_the_charges_tried_at_fermi_levels": "above 1.71 eV and below 2.54 eV", "formation_energy_in_r2scan_ev": 14.1, "correction_included_in_hse06_ev": 0.55, "bonds_of_the_added_Ag": "O at 2.09, O at 2.16, O at 2.16, O at 2.17, O at 2.53 Å", "atoms_with_most_spin": [{"atom": "Ag108", "spin": 0.51}, {"atom": "O93", "spin": 0.14, "from_the_added_atom_angstrom": 2.2, "bonds": "Hf at 2.04, Hf at 2.05, Ag at 2.16 Å"}, {"atom": "O75", "spin": 0.13, "from_the_added_atom_angstrom": 2.1, "bonds": "Hf at 2.06, Ag at 2.09, Hf at 2.15 Å"}, {"atom": "O74", "spin": 0.11, "from_the_added_atom_angstrom": 2.2, "bonds": "Hf at 2.10, Hf at 2.16, Ag at 2.17, Hf at 2.23 Å"}], "other_minima": [{"uncorrected_energy_over_this_in_hse06_ev": 0.07, "unpaired_electrons": 1}], "unpaired_electrons_tried_in_either_method": [1], "starts": {"HSE06": 2, "r²SCAN": 12}, "largest_force_ev_per_angstrom": 0.005, "relaxed_positions_of_atoms_that_moved_over_0.15_angstrom": {"Hf3": [5.24, 9.93, 4.29], "Hf5": [8.97, 2.56, 6.8], "Hf22": [3.02, 6.46, 5.93], "Hf25": [1.21, 0.49, 6.67], "Hf29": [6.69, 1.89, 3.87], "Hf30": [5.96, 5.14, 4.85], "O41": [8.13, 1.24, 5.19], "O51": [3.93, 10.04, 6.0], "O54": [5.5, 0.45, 5.62], "O65": [2.88, 1.59, 6.14], "O75": [9.61, 9.52, 5.45], "O76": [4.64, 5.23, 3.1], "O80": [3.42, 9.11, 3.47], "O85": [1.16, 9.61, 1.95], "O86": [5.3, 3.06, 4.78], "O91": [2.64, 8.27, 9.58], "O92": [4.68, 6.96, 4.8], "O96": [4.37, 4.85, 6.2], "O100": [-0.31, 8.21, 3.29], "O101": [1.46, 6.45, 7.49], "Ag108": [7.95, 10.41, 6.35]}}, {"charge": "−3", "unpaired_electrons": 0, "carriers": "on or beside the defect", "lowest_of_the_charges_tried_at_fermi_levels": "above 2.54 eV", "formation_energy_in_r2scan_ev": 16.0, "correction_included_in_hse06_ev": 1.07, "bonds_of_the_added_Ag": "O at 2.25, O at 2.30, O at 2.40, O at 2.41 Å", "unpaired_electrons_tried_in_either_method": [0, 2], "starts": {"HSE06": 1, "r²SCAN": 11}, "largest_force_ev_per_angstrom": 0.049, "relaxed_positions_of_atoms_that_moved_over_0.15_angstrom": {"Hf3": [5.26, 9.87, 4.29], "Hf5": [8.98, 2.56, 6.82], "Hf10": [4.56, 0.39, 7.31], "Hf13": [2.99, 9.15, 7.84], "Hf22": [3.04, 6.46, 5.92], "Hf23": [1.41, 8.87, 3.94], "Hf25": [1.26, 0.52, 6.65], "Hf29": [6.67, 1.79, 3.97], "Hf30": [5.97, 5.14, 4.84], "O41": [8.16, 1.19, 5.25], "O42": [9.17, 10.96, 2.48], "O51": [4.04, 10.01, 6.03], "O54": [5.57, 0.46, 5.6], "O55": [1.79, 4.69, 1.76], "O62": [6.98, 1.47, 1.89], "O65": [2.93, 1.59, 6.13], "O74": [8.52, 0.88, 7.89], "O75": [10.0, 9.53, 5.14], "O76": [4.63, 5.23, 3.11], "O78": [1.91, 8.28, 5.94], "O79": [1.25, 10.8, 4.59], "O80": [3.36, 9.05, 3.55], "O83": [6.04, 0.51, 10.62], "O85": [1.14, 9.65, 1.98], "O86": [5.31, 3.05, 4.79], "O91": [2.65, 8.27, 9.56], "O92": [4.7, 6.97, 4.79], "O93": [7.05, 9.05, 4.7], "O96": [4.38, 4.85, 6.2], "O100": [-0.24, 8.0, 3.1], "O101": [1.46, 6.46, 7.48], "O105": [10.28, 5.82, 2.05], "Ag108": [8.03, 10.22, 6.35]}}]}